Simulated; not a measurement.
{"material": "amorphous TiZrO₄ on InAlAs₂", "family": "amorphous insulators on silicon, germanium and other cubic channels", "design": {"channel": "InAlAs2", "host": "Ti", "guest": "Zr", "share": 0.5, "nitrogen": 0}, "what": "one cell of amorphous TiZrO₄", "formula": "Ti17Zr17O68", "method": "Quenched from the melt with the learned potential PET-MAD, which also gave the vibrations, and relaxed with its cell in r²SCAN (our DFT code). The gap with vibrations is from one snapshot, so its difference from the gap at rest is noisy. A gap is at Γ. It passes over one filled level for every 20 anions, and up to as many empty ones that are spread over fewer than ten atoms. The optical permittivity is from r²SCAN in VASP.", "check_against_measurements": {"summary": "This method failed its check, against internal photoemission from one group on 12 channels and photoemission from seven groups on silicon. Between channels, a change in the insulator's conduction edge over the channel's valence edge was 0.68 eV off (root mean square), where 0.5 was allowed and predicting no change gives 0.70. A change of insulator was 0.69 eV off for electrons, against 0.64, and 0.87 for holes, against 0.92. Without silica, both were about twice as far off as predicting no change. Against internal photoemission, the conduction edges of insulators other than silica lay 0.5 eV too low on silicon, on average, and 0.5 eV too high on germanium. Barriers for holes were 0.7 eV too high on average, and Al₂O₃'s and HfO₂'s on silicon 0.9 to 2.3 eV too high. Nine of the alloy channels weren't compared, SiGe among them. The channel's gap, which the barrier for electrons subtracts, is unchecked, as are the density, the permittivity and the bonds.", "properties": {}}, "caveats": ["By our own rule, a cell is partly crystallised if its cations' strongest Bragg peak is over half a perfect crystal's. Glassy ones have 0.15 to 0.4 of it, and some lie between.", "The hybrid's gaps of these glasses can miss those of real films by about 2 eV either way. Silica's is 9.9 eV against a measured 8.9 (Afanas'ev and Stesmans, 2000)."], "quench_ps": 14.1, "partly_crystallised": false, "density_g_cm3": 4.074, "optical_permittivity_zz": 4.355, "gap_ev": {"r2scan": 3.688, "hse06": 4.893, "dielectric_dependent_pbe0": 5.466, "dielectric_dependent_pbe0_with_vibrations": 5.246}, "cations": {"Ti": {"anions_around": 5.294, "median_bond_angstrom": 1.895}, "Zr": {"anions_around": 6.294, "median_bond_angstrom": 2.136}}, "largest_force_left_ev_angstrom": 0.045, "structure_from_learned_potential": {"lattice_angstrom": [[11.149, 0.0, 0.0], [0.0, 11.149, 0.0], [0.0, 0.0, 11.149]], "sites_fractional": [["O", 0.919, 0.4589, 0.7965], ["Ti", 0.654, 0.0943, 0.2255], ["Ti", 0.9192, 0.7548, 0.3604], ["Ti", 0.6788, 0.4959, 0.4014], ["O", 0.0081, 0.8896, 0.6959], ["O", 0.066, 0.3964, 0.3634], ["O", 0.3018, 0.0453, 0.0144], ["Ti", 0.0406, 0.8876, 0.8597], ["Ti", 0.2899, 0.9697, 0.8654], ["Zr", 0.6918, 0.7126, 0.6077], ["O", 0.8384, 0.2354, 0.9305], ["O", 0.9404, 0.9098, 0.3986], ["Ti", 0.8519, 0.6941, 0.9008], ["Zr", 0.2356, 0.2351, 0.13], ["O", 0.2749, 0.867, 0.7129], ["O", 0.0052, 0.6969, 0.8234], ["O", 0.1837, 0.8419, 0.9339], ["O", 0.0742, 0.7429, 0.2879], ["Zr", 0.3203, 0.7615, 0.3991], ["O", 0.6231, 0.2098, 0.107], ["Zr", 0.6422, 0.7598, 0.2652], ["Ti", 0.8213, 0.5179, 0.159], ["O", 0.5412, 0.6724, 0.7154], ["O", 0.1572, 0.4801, 0.8889], ["O", 0.0815, 0.4576, 0.6282], ["O", 0.2734, 0.3398, 0.527], ["O", 0.6057, 0.0471, 0.8719], ["O", 0.1736, 0.6519, 0.6849], ["O", 0.0155, 0.2255, 0.7536], ["Ti", 0.4232, 0.6821, 0.0506], ["O", 0.6815, 0.5602, 0.24], ["O", 0.1703, 0.866, 0.4953], ["Zr", 0.5679, 0.0039, 0.4776], ["O", 0.9271, 0.5841, 0.2638], ["O", 0.6486, 0.0947, 0.6117], ["O", 0.9733, 0.7934, 0.0088], ["O", 0.6628, 0.4911, 0.8405], ["Ti", 0.1615, 0.2673, 0.4135], ["O", 0.1366, 0.0337, 0.8337], ["O", 0.8697, 0.3669, 0.1669], ["O", 0.3288, 0.8005, 0.1133], ["O", 0.5092, 0.3203, 0.6218], ["Zr", 0.9485, 0.3289, 0.6327], ["O", 0.7415, 0.0188, 0.0729], ["O", 0.982, 0.2331, 0.4879], ["O", 0.1817, 0.1008, 0.4757], ["Ti", 0.0049, 0.153, 0.8994], ["O", 0.4276, 0.1237, 0.5446], ["O", 0.7998, 0.136, 0.283], ["Ti", 0.263, 0.4808, 0.0234], ["O", 0.7731, 0.3266, 0.6816], ["O", 0.2362, 0.9077, 0.2676], ["Zr", 0.4401, 0.2793, 0.4375], ["O", 0.2919, 0.2963, 0.3156], ["O", 0.3535, 0.6848, 0.5553], ["O", 0.7456, 0.6941, 0.4164], ["O", 0.478, 0.733, 0.3255], ["O", 0.2317, 0.5883, 0.3908], ["O", 0.935, 0.0002, 0.9284], ["Ti", 0.3627, 0.9784, 0.1514], ["O", 0.4001, 0.9155, 0.4749], ["O", 0.0811, 0.1722, 0.2788], ["O", 0.537, 0.4188, 0.39], ["O", 0.6236, 0.8637, 0.571], ["O", 0.7961, 0.3893, 0.4095], ["Zr", 0.2485, 0.5188, 0.5656], ["Zr", 0.5972, 0.8967, 0.974], ["Zr", 0.549, 0.4778, 0.704], ["Zr", 0.9082, 0.2722, 0.3171], ["O", 0.8299, 0.5699, 0.0051], ["O", 0.5248, 0.9748, 0.1255], ["Ti", 0.0633, 0.5432, 0.7829], ["Zr", 0.536, 0.162, 0.7203], ["O", 0.3296, 0.3331, 0.0136], ["Ti", 0.081, 0.7786, 0.6083], ["O", 0.6443, 0.9384, 0.3212], ["Ti", 0.7749, 0.3749, 0.8336], ["O", 0.6527, 0.535, 0.5654], ["O", 0.3539, 0.6172, 0.9135], ["Ti", 0.876, 0.9104, 0.0872], ["O", 0.37, 0.511, 0.7016], ["O", 0.3716, 0.0707, 0.7561], ["Zr", 0.3686, 0.7076, 0.7504], ["O", 0.1658, 0.4088, 0.1461], ["O", 0.8213, 0.8058, 0.2082], ["O", 0.9738, 0.7011, 0.5156], ["O", 0.5786, 0.7379, 0.0865], ["O", 0.7889, 0.7062, 0.7521], ["O", 0.4402, 0.844, 0.8909], ["Zr", 0.091, 0.9913, 0.3437], ["O", 0.0931, 0.2009, 0.0185], ["O", 0.6187, 0.2687, 0.8529], ["O", 0.7625, 0.8231, 0.9566], ["Zr", 0.1392, 0.8004, 0.1162], ["Zr", 0.1081, 0.5452, 0.2612], ["Ti", 0.6888, 0.1635, 0.9682], ["O", 0.1519, 0.6242, 0.0994], ["O", 0.5594, 0.1572, 0.3524], ["O", 0.0196, 0.9523, 0.165], ["O", 0.3396, 0.1121, 0.2264], ["O", 0.3811, 0.5524, 0.1285], ["Zr", 0.2906, 0.005, 0.5863]]}, "structure_after_r2scan": {"lattice_angstrom": [[10.906, 0.123, -0.327], [0.123, 11.662, 0.235], [-0.327, 0.235, 11.08]], "sites_fractional": [["O", 0.9138, 0.4284, 0.802], ["Ti", 0.6596, 0.0942, 0.2431], ["Ti", 0.9221, 0.7584, 0.368], ["Ti", 0.6754, 0.4794, 0.3966], ["O", 0.0155, 0.8479, 0.7057], ["O", 0.0698, 0.3996, 0.3502], ["O", 0.3823, 0.9896, 0.9889], ["Ti", 0.0435, 0.9164, 0.8486], ["Ti", 0.3004, 0.9475, 0.8502], ["Zr", 0.6856, 0.7198, 0.6032], ["O", 0.8302, 0.2403, 0.9516], ["O", 0.9521, 0.9071, 0.3835], ["Ti", 0.8505, 0.7055, 0.9048], ["Zr", 0.2218, 0.2499, 0.133], ["O", 0.2741, 0.8521, 0.7061], ["O", 0.9951, 0.6367, 0.8739], ["O", 0.1852, 0.851, 0.9321], ["O", 0.1351, 0.7376, 0.2888], ["Zr", 0.3062, 0.7705, 0.3882], ["O", 0.6007, 0.1902, 0.1092], ["Zr", 0.6353, 0.7891, 0.2713], ["Ti", 0.8146, 0.5577, 0.1723], ["O", 0.5346, 0.6602, 0.6896], ["O", 0.1696, 0.4538, 0.8862], ["O", 0.0576, 0.4577, 0.6245], ["O", 0.2644, 0.343, 0.5271], ["O", 0.6013, 0.0483, 0.8832], ["O", 0.1663, 0.6349, 0.7091], ["O", 0.9685, 0.2151, 0.7409], ["Ti", 0.4213, 0.6799, 0.0544], ["O", 0.6853, 0.5889, 0.2686], ["O", 0.1723, 0.883, 0.4859], ["Zr", 0.5746, 0.0052, 0.4918], ["O", 0.9443, 0.6113, 0.267], ["O", 0.6541, 0.1001, 0.6233], ["O", 0.9707, 0.8105, 0.9862], ["O", 0.6464, 0.482, 0.8381], ["Ti", 0.1573, 0.2677, 0.4267], ["O", 0.1505, 0.0279, 0.806], ["O", 0.8394, 0.407, 0.1869], ["O", 0.3308, 0.7958, 0.1229], ["O", 0.4996, 0.3162, 0.6174], ["Zr", 0.9187, 0.3418, 0.6207], ["O", 0.751, 0.0268, 0.0885], ["O", 0.9929, 0.2466, 0.4908], ["O", 0.1801, 0.1023, 0.4683], ["Ti", 0.9755, 0.1705, 0.8983], ["O", 0.4274, 0.1218, 0.5427], ["O", 0.7981, 0.1601, 0.2925], ["Ti", 0.2746, 0.4791, 0.0233], ["O", 0.7365, 0.3551, 0.6744], ["O", 0.2483, 0.9278, 0.2675], ["Zr", 0.4396, 0.2721, 0.4377], ["O", 0.2905, 0.2707, 0.3203], ["O", 0.2925, 0.6982, 0.5559], ["O", 0.7682, 0.7394, 0.4291], ["O", 0.4847, 0.745, 0.3486], ["O", 0.2591, 0.5633, 0.389], ["O", 0.9313, 0.0191, 0.9147], ["Ti", 0.373, 0.97, 0.1546], ["O", 0.4066, 0.9161, 0.4748], ["O", 0.0649, 0.1814, 0.2709], ["O", 0.546, 0.3951, 0.3728], ["O", 0.6281, 0.8734, 0.6016], ["O", 0.8122, 0.3895, 0.4404], ["Zr", 0.2254, 0.5179, 0.5642], ["Zr", 0.576, 0.8959, 0.9769], ["Zr", 0.5562, 0.4714, 0.6781], ["Zr", 0.9104, 0.2905, 0.3167], ["O", 0.7987, 0.6001, 0.0143], ["O", 0.5425, 0.9416, 0.1628], ["Ti", 0.0555, 0.5233, 0.7929], ["Zr", 0.532, 0.1584, 0.7211], ["O", 0.339, 0.3379, 0.032], ["Ti", 0.119, 0.7727, 0.609], ["O", 0.6687, 0.9514, 0.3492], ["Ti", 0.7603, 0.3697, 0.8362], ["O", 0.6481, 0.5486, 0.5372], ["O", 0.3541, 0.6075, 0.9158], ["Ti", 0.8667, 0.9093, 0.0794], ["O", 0.3713, 0.5093, 0.6827], ["O", 0.3827, 0.0472, 0.7447], ["Zr", 0.3674, 0.6896, 0.7488], ["O", 0.1677, 0.4198, 0.1419], ["O", 0.8192, 0.8059, 0.2006], ["O", 0.02, 0.6966, 0.5025], ["O", 0.5752, 0.7389, 0.094], ["O", 0.7912, 0.6996, 0.7482], ["O", 0.4473, 0.8122, 0.8774], ["Zr", 0.0913, 0.0015, 0.3297], ["O", 0.1015, 0.2001, 0.0021], ["O", 0.6151, 0.2611, 0.8523], ["O", 0.7483, 0.8398, 0.953], ["Zr", 0.1381, 0.7942, 0.1079], ["Zr", 0.1269, 0.5493, 0.2575], ["Ti", 0.6785, 0.1581, 0.9793], ["O", 0.1486, 0.6285, 0.0885], ["O", 0.5547, 0.1501, 0.3559], ["O", 0.0213, 0.942, 0.1571], ["O", 0.3377, 0.114, 0.1704], ["O", 0.388, 0.5559, 0.1384], ["Zr", 0.2938, 0.9987, 0.5771]]}, "run_times": ["r²SCAN and HSE06 on the channel's crystal in our DFT code (8 atoms): 322 s on 16 vCPUs (Intel Xeon).", "melt, quench and vibrations of the glass with PET-MAD, 6 runs (102 atoms): 2,194 to 2,391 s each on 4 vCPUs (AMD EPYC).", "r²SCAN relaxation of the glass in our DFT code, 6 runs (102 atoms): 197 to 499 s each on 16 vCPUs (AMD EPYC, Intel Xeon).", "levels of the glass in our DFT code, once with HSE06 and twice with dielectric-dependent PBE0, 6 runs (102 atoms): 235 to 351 s each on 16 vCPUs (AMD EPYC, Intel Xeon).", "melt and quench of the insulator on the channel with PET-MAD, 10 runs (238 atoms): 1,119 to 3,636 s each on 16 vCPUs (AMD EPYC).", "r²SCAN relaxation of the stack in our DFT code, 10 runs (238 atoms): 207 to 427 s each on 16 vCPUs (AMD EPYC, Intel Xeon)."]}